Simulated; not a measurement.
{"formula": "HfTeO5", "space_group": "C2/c", "property": "large polarons", "method": {"name": "r²SCAN, by Fröhlich's model and Feynman's solution of it, from the band masses, the Born charges and the vibrations at Γ", "program": "dft", "known_error": "In our tests on six simple semiconductors and halides, the electrons' coupling lay within 20% of the value that follows from measurements in five (listed by Devreese, arXiv:cond-mat/0004497) and was half of it in CuCl (whose measured phonon we took from memory), and holes, edges of d or f bands and compounds of Pb, Bi or Po weren't tested."}, "notes": ["Spin–orbit coupling is left out. Where an edge is made of the levels of Hf or Te, other than s levels, it can change that carrier's mass severalfold, and the other values change with the mass.", "Masses are in electron masses, at the polar phonons' energy from each band edge, and α is the Fröhlich coupling. The model leaves out short-range forces, which can trap a carrier whatever its α.", "Here k is in the reciprocal vectors of the cell that is given.", "The remaining notes are on the crystal's structure and ground state.", "The gap in r²SCAN is typically 20 to 30% too narrow, by our tests."], "caution": "Some of these results are doubtful; see the notes after them.", "structure": {"cell": {"a": 8.514, "b": 6.193, "c": 7.339, "beta": 115.41}, "sites": [["Hf", "4e", 0, 0.4636, 0.25], ["Te", "4a", 0, 0, 0], ["O", "4e", 0, 0.1047, 0.25], ["O", "8f", 0.0122, 0.3045, 0.966], ["O", "8f", 0.2409, 0.023, 0.6256]], "relaxed_in": "r²SCAN", "starting_structure": "a calculated one from the Alexandria database"}, "values": {"electron_frohlich_coupling": 1.98, "electron_polaron_binding_meV": 145, "electron_polaron_mass_m_e": 0.84, "hole_frohlich_coupling": 3.74, "hole_polaron_binding_meV": 282, "hole_polaron_mass_m_e": 5.1, "mean_longitudinal_polar_phonon_meV": 72}, "ground_state": {"method": "r²SCAN", "program": "dft", "energy_above_hull_meV_per_atom": 0, "magnetic_order": "none"}, "notes_on_the_results": {"notes": ["ε∞ is 4.12 and ε₀ is 15.5, and 1/ε∞ − 1/ε₀, as a mean over directions, is 0.178. The longitudinal polar modes that screen most lie between 37 and 116 meV. One mean stands for them only roughly.", "Electrons, at the zone-boundary point k = (1, 0, 0): the conductivity mass is 0.56, and α uses ⟨√m⟩² = 0.60. Summed over the polar modes, α is 1.98, and with a mean phonon of 71 meV the length √(ħ/2mω) is 9.4 Å. The polaron is bound by 145 meV, and its mass is 0.84. By direction and band, the masses run from about 0.35 to 1.1 or more, so one mass stands for them only roughly.", "Holes, at Γ: the conductivity mass is 2.0, and α uses ⟨√m⟩² = 2.1. Summed over the polar modes, α is 3.74, and with a mean phonon of 71 meV the length √(ħ/2mω) is 5.0 Å. The polaron is bound by 282 meV, and its mass is 5.1. By direction and band, the masses run from about 1.5 to 4.7 or more, so one mass stands for them only roughly. So heavy a carrier, with so short a length, may really be a small polaron, which this model doesn't describe."]}, "run_times": {"this_property": ["r²SCAN DFPT Γ-point phonons, permittivity and Born charges with their ground state (14 atoms, 98 k-points, further k-points of its own for the field's response): 2.7 min on 4 vCPUs (Intel Xeon 6975P-C).", "r²SCAN single point with band energies, 2 runs (14 atoms, 63 k-points, bands at 105 k-points): 10 to 11 s each on 16 vCPUs (AMD EPYC).", "Together these used 17 vCPU-minutes."]}}